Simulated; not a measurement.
{"formula": "YCd2", "space_group": "P6/mmm", "property": "magnetic moments under pressure", "method": {"name": "r²SCAN, from cells of slightly less and more volume with the shape and atoms relaxed, at 0 K", "program": "dft", "known_error": "In our tests of r²SCAN on three strongly magnetic metals, the net moment's fall with pressure was within 12% of the measured one in two of them, but three times too small in YFe₂, and in 29 crystals whose d ln m/d ln V was 1 or more, another meta-GGA found no magnetic order in half, and typically differed by a factor of two in the rest."}, "caution": "Some of these results are doubtful; see the notes after them.", "structure": {"cell": {"a": 4.896, "c": 3.514}, "sites": [["Y", "1a", 0, 0, 0], ["Cd", "2d", "1/3", "2/3", 0.5]], "relaxed_in": "r²SCAN", "starting_structure": "a measured one from the Crystallography Open Database"}, "values": {"log_moment_slope_with_log_volume": null, "hydrostatic_bulk_modulus_GPa": 60.0}, "ground_state": {"method": "r²SCAN", "program": "dft", "energy_above_hull_meV_per_atom": 0, "magnetic_order": "ferromagnetic", "kind_of_order_is_decided_in_this_method": false}, "notes_on_the_results": {"notes": ["With 2% less and more volume (steps of 0.02 in ln V), and the shape and atoms relaxed, in the same magnetic order, the pressure changes by +1.25 and −1.15 GPa, which is a bulk modulus of 60.0 GPa. Each 1% of volume changes a by 0.22% and c by 0.55%.", "The integral of the spin density's size, which is 0.08 μB per atom, changes by +0.78% when squeezed and by −1.39% when stretched. Those make no single slope, as where the spin state changes. The squeezed side alone gives a d ln m/d ln V of −0.39 and the stretched side −0.70, and neither counts as a result.", "The remaining notes are on the crystal's structure and ground state.", "The crystal's relaxation began in space group P-3m1 with 3 atoms in the primitive cell, and ended within 0.03 Å of the higher symmetry of space group P6/mmm.", "Learned potentials relaxed some other structures of this formula and put them higher, and DFT didn't calculate them, so one may still be lower.", "The magnetic order is undecided, since the lowest states are too close to rank with confidence. DFT often gives a metal weak moments that the real one lacks, so this one's may not be real."]}, "run_times": {"this_property": ["r²SCAN relaxation in a fixed cell, 5 runs (3 atoms, 3,724 k-points, spin-polarised, 1 step): 11 to 16 s each on 16 vCPUs (AMD EPYC), summing to 60 s."]}}